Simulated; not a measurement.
{"formula": "La2Pd4AuGa3", "space_group": "P-4m2", "property": "relaxed structure and formation energy", "method": {"name": "r²SCAN", "program": "dft", "known_error": "On alloys and other crystals with few anions or none in our tests, it missed measured formation enthalpies by 0.05 eV per atom and volumes by 1.5% on average. Its competing phases and elements may have used any of our builds. Put on one zero, their energies agreed within 0.13 meV per atom in nine of ten, but about one magnetic run in fifty ended in another state."}, "notes": ["A learned potential took the relaxation's first steps, and DFT finished it. No distortion of lower symmetry was looked for, except any that an order of spins or orbitals brings, so the crystal may be unstable against one.", "The values with spin–orbit coupling rest on a further run, with no atom moved. All the others leave it out.", "The hull is built from a list of measured and predicted phases of these elements, in the same method. Most of those were relaxed by a learned potential and then loosely by DFT, which in a few left the potential's cell as it was.", "In our tests the cohesive energies of 22 transition metals missed by 0.4 eV per atom on average, and a compound carries its elements' errors in proportion.", "The states at the Fermi level are averaged over about 0.1 eV.", "A label such as Pd1 counts that element's sites, in the structure's order.", "The formation energy is relative to double hcp La, fcc Pd (ferromagnetic in r²SCAN, unlike the real metal; the moments lower that metal by about 10 meV per Pd atom), fcc Au and α-Ga.", "Our list of phases has no other structure of this formula, so none was compared."], "structure": {"cell": {"a": 4.251, "c": 11.012}, "sites": [["La", "2g", 0, 0.5, 0.2564], ["Pd", "1a", 0, 0, 0], ["Pd", "1b", 0.5, 0.5, 0], ["Pd", "2g", 0, 0.5, 0.6531], ["Au", "1c", 0.5, 0.5, 0.5], ["Ga", "1d", 0, 0, 0.5], ["Ga", "2g", 0, 0.5, 0.8788]], "relaxed_in": "r²SCAN", "before_relaxation": {"source": "a calculated one from the Alexandria database", "space_group": "P-4m2", "cell": {"a": 4.341, "c": 10.804}, "sites": [["La", "2g", 0, 0.5, 0.2539], ["Pd", "1a", 0, 0, 0], ["Pd", "1b", 0.5, 0.5, 0], ["Pd", "2g", 0, 0.5, 0.6516], ["Au", "1c", 0.5, 0.5, 0.5], ["Ga", "1d", 0, 0, 0.5], ["Ga", "2g", 0, 0.5, 0.8803]]}}, "values": {"formation_energy_eV_per_atom": -0.814, "energy_above_hull_meV_per_atom": 43, "cohesive_energy_eV_per_atom": 4.43, "band_gap_eV": 0.0, "states_at_fermi_level_per_eV_per_atom": 0.59, "unenhanced_sommerfeld_coefficient_mJ_per_K2_per_mol_of_atoms": 1.38, "density_g_per_cm3": 9.26, "volume_Å3_per_atom": 19.9, "magnetic_order": "none", "formation_energy_with_spin_orbit_eV_per_atom": -0.814, "band_gap_with_spin_orbit_eV": 0.0, "states_at_fermi_level_with_spin_orbit_per_eV_per_atom": 0.59, "dimensions_of_bonding": 3, "is_polar": false, "nearest_neighbours_Å": {"Pd–Ga": 2.49, "Pd–Au": 2.71, "La–Pd": 3.17}, "neighbours": {"La": "8 Pd (4 at 3.17 and 4 at 3.53 Å), 6 Ga (4 at 3.35 and 2 at 3.42 Å) and 2 Au at 3.42 Å", "Pd1 and Pd2": "4 Ga at 2.51 Å, 4 Pd at 3.01 Å and 4 La at 3.53 Å [distorted cuboctahedron]", "Pd3": "3 Ga (1 at 2.49 and 2 at 2.71 Å), 2 Au at 2.71 Å and 4 La at 3.17 Å", "Au": "4 Pd at 2.71 Å, 4 Ga at 3.01 Å and 4 La at 3.42 Å [distorted cuboctahedron]", "Ga1": "4 Pd at 2.71 Å, 4 Au at 3.01 Å and 4 La at 3.42 Å [distorted cuboctahedron]", "Ga2": "5 Pd (1 at 2.49 and 4 at 2.51 Å) and 4 La at 3.35 Å"}, "lowest_mixture_of_other_formulas": [{"formula": "LaPd2Ga2", "space_group": "P4/nmm", "share_of_atoms": 0.375, "formation_energy_eV_per_atom": -0.87, "structure_is_from": "the Materials Project"}, {"formula": "LaPd6Ga4", "space_group": "P-6m2", "share_of_atoms": 0.275, "formation_energy_eV_per_atom": -0.795, "structure_is_from": "Alexandria"}, {"formula": "LaPd2Ga", "space_group": "Pnma", "share_of_atoms": 0.2, "formation_energy_eV_per_atom": -0.898, "structure_is_from": "the Materials Project"}, {"formula": "LaAu2", "space_group": "Imma", "share_of_atoms": 0.15, "formation_energy_eV_per_atom": -0.883, "structure_is_from": "the Materials Project"}], "energy_above_that_mixture_meV_per_atom": 43}, "notes_on_the_results": {"notes": ["No lower state came from starting with parallel or opposed spins."]}, "run_times": {"relaxation_and_ground_state": ["The learned potential PET-MAD, first guess at the structure, which DFT may not use (10 atoms): 14 s on 4 vCPUs (AMD EPYC).", "r²SCAN single point, 9 runs (10 atoms): from 11 s (196 k-points, light settings) to 28 s (432 k-points) on 4 vCPUs (AMD EPYC), summing to 2.8 min.", "r²SCAN single point, 3 runs (20 atoms, spin-polarised, light settings): from 23 s (98 k-points) to 32 s (128 k-points) on 16 vCPUs (AMD EPYC), summing to 79 s.", "r²SCAN relaxation, 2 runs (10 atoms, 196 k-points): 9 s (2 steps) and 17 s (8 steps) on 16 vCPUs (AMD EPYC).", "r²SCAN single point with band energies (10 atoms, 256 k-points, bands at 121 k-points): 19 s on 16 vCPUs (AMD EPYC).", "r²SCAN single point with density of states (10 atoms, 147 k-points, 1,176-point k-mesh for the density of states): 14 s on 16 vCPUs (AMD EPYC).", "r²SCAN+SOC single point with density of states (10 atoms, 147 k-points, 1,176-point k-mesh for the density of states): 41 s on 16 vCPUs (AMD EPYC).", "Together these used 60 vCPU-minutes."]}}